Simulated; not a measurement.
{"formula": "MnInCr2O6", "space_group": "P1", "property": "phonon spectrum", "method": {"name": "harmonic phonons by finite displacements in r²SCAN+U", "program": "The DFT code for the forces and phonopy 4.13 for the interpolation, with our own scripts for the force constants and sums", "known_error": "In our tests of r²SCAN on magnetic insulators, mostly with a U, the highest optical frequency at Γ, without any longitudinal shift, was typically 1% from the measured one and at worst 35% (17 crystals), and the entropy, which lacks the spins' part, up to 22% too low (4)."}, "notes": ["The force constants are from frozen waves at 8 distinct wavevectors, on a superlattice that is at least 10 Å across.", "The LO–TO splitting is from Born charges and ε∞ found by perturbation theory with PBEsol+U, on the crystal as relaxed in PBEsol+U, with a U of 2.8 eV on Cr and 3.9 eV on Mn, so the longitudinal modes and the highest frequency are less sure than the rest.", "The optical frequencies at Γ are without the shift of the longitudinal modes.", "The sums over the modes are given whether or not the crystal survives to each temperature, and leave out anharmonicity, thermal expansion and the spins' part.", "An instability between the calculated wavevectors could be missed, as could a weak one to a uniform strain.", "The Debye temperature is that of a Debye spectrum with the same mean frequency, and can lie far from the usual one, which rests on the sound waves.", "The dispersion's lines are in the reciprocal axes of the conventional cell, and run from Γ up to the wave that doubles the primitive cell. A point with * is interpolated, which is least sure for the lowest branches, and can make a real mode imaginary. At ζ = 0 the longitudinal modes have their shift for that direction.", "Wavevectors q are in the reciprocal axes of the conventional cell.", "The remaining notes are on the crystal's structure and ground state.", "In our tests on oxides, the gap in r²SCAN with a U missed measured ones by 0.5 eV on average, and was about as often too wide as too narrow.", "r²SCAN+U can choose the wrong magnetic order, or give one to a crystal that really has none."], "structure": {"cell": {"a": 5.104, "b": 5.131, "c": 5.41, "alpha": 62.08, "beta": 63.43, "gamma": 61.38}, "sites": [["Mn", "1a", 0, 0, 0], ["In", "1a", 0.491, 0.4871, 0.5351], ["Cr", "1a", 0.2044, 0.2034, 0.3921], ["Cr", "1a", 0.6962, 0.6982, 0.908], ["O", "1a", 0.0674, 0.4019, 0.7084], ["O", "1a", 0.2999, 0.9269, 0.1764], ["O", "1a", 0.4313, 0.8316, 0.6691], ["O", "1a", 0.5749, 0.3242, 0.1839], ["O", "1a", 0.8312, 0.0683, 0.6983], ["O", "1a", 0.9254, 0.5991, 0.182]], "relaxed_in": "r²SCAN+U (U = 1.7 eV on Mn and 1 eV on Cr)", "starting_structure": "a calculated one from the Alexandria database"}, "values": {"has_imaginary_modes": false, "highest_frequency_cm-1": 687, "optical_frequencies_at_gamma_cm-1": [164, 198, 211, 244, 254, 286, 303, 306, 329, 336, 352, 363, 370, 398, 415, 443, 455, 475, 495, 512, 516, 533, 557, 592, 599, 614, 666], "highest_longitudinal_frequency_at_gamma_cm-1": 685, "frequencies_at_zone_boundary_cm-1": {"q = (1/2, 0, 1/2)": [104, 136, 136, 172, 198, 218, 226, 241, 258, 290, 294, 300, 326, 366, 368, 399, 402, 409, 451, 470, 482, 500, 526, 537, 546, 565, 599, 610, 652, 664], "q = (0, 1/2, 1/2)": [104, 128, 143, 171, 196, 223, 232, 238, 246, 276, 300, 313, 325, 356, 383, 390, 399, 408, 432, 470, 504, 516, 520, 535, 546, 571, 599, 604, 639, 667], "q = (1/2, 1/2, 1/2)": [108, 123, 130, 164, 187, 213, 244, 269, 279, 286, 300, 312, 316, 344, 385, 389, 392, 406, 419, 457, 488, 497, 531, 537, 545, 567, 610, 624, 651, 687], "q = (0, 1/2, 0)": [111, 127, 130, 162, 188, 210, 249, 260, 275, 292, 305, 314, 327, 341, 370, 379, 383, 422, 432, 480, 489, 507, 509, 528, 539, 572, 611, 634, 661, 669], "q = (1/2, 1/2, 0)": [112, 127, 134, 180, 183, 202, 230, 238, 260, 290, 304, 323, 334, 354, 361, 382, 398, 416, 438, 481, 488, 502, 517, 525, 555, 570, 594, 619, 647, 671], "q = (1/2, 0, 0)": [116, 126, 131, 158, 183, 213, 249, 265, 273, 293, 307, 320, 327, 342, 367, 382, 388, 421, 441, 470, 485, 490, 527, 530, 545, 569, 605, 636, 649, 678], "q = (0, 0, 1/2)": [121, 123, 134, 157, 166, 210, 266, 275, 280, 288, 306, 318, 336, 352, 361, 370, 397, 421, 448, 454, 481, 504, 523, 541, 569, 579, 596, 600, 670, 680]}, "dispersion_cm-1": {"(ζ, 0, 0)": {"ζ = 0": [0, 0, 0, 164, 201, 212, 250, 254, 287, 303, 308, 336, 340, 352, 364, 371, 398, 424, 450, 457, 478, 498, 515, 531, 554, 591, 599, 613, 640, 673], "ζ = 1/4*": [74, 78, 130, 157, 190, 202, 232, 262, 283, 302, 310, 331, 339, 350, 367, 374, 388, 422, 443, 461, 480, 498, 517, 533, 554, 578, 601, 626, 644, 676], "ζ = 1/2": [116, 126, 131, 158, 183, 213, 249, 265, 273, 293, 307, 320, 327, 342, 367, 382, 388, 421, 441, 470, 485, 490, 527, 530, 545, 569, 605, 636, 649, 678]}, "(0, ζ, 0)": {"ζ = 0": [0, 0, 0, 165, 198, 212, 245, 256, 286, 303, 306, 329, 337, 354, 363, 372, 398, 416, 445, 455, 484, 498, 514, 529, 557, 592, 598, 614, 654, 669], "ζ = 1/4*": [72, 78, 129, 162, 189, 204, 237, 251, 281, 293, 305, 328, 340, 356, 368, 381, 388, 410, 434, 463, 489, 501, 515, 530, 550, 578, 604, 626, 658, 670], "ζ = 1/2": [111, 127, 130, 162, 188, 210, 249, 260, 275, 292, 305, 314, 327, 341, 370, 379, 383, 422, 432, 480, 489, 507, 509, 528, 539, 572, 611, 634, 661, 669]}, "(0, 0, ζ)": {"ζ = 0": [0, 0, 0, 169, 198, 211, 246, 258, 286, 303, 307, 332, 337, 356, 368, 378, 400, 429, 448, 455, 478, 497, 514, 532, 557, 591, 598, 609, 656, 668], "ζ = 1/4*": [74, 79, 115, 174, 185, 194, 250, 260, 281, 298, 325, 327, 341, 350, 359, 369, 398, 427, 445, 455, 481, 505, 515, 536, 562, 586, 596, 605, 663, 675], "ζ = 1/2": [121, 123, 134, 157, 166, 210, 266, 275, 280, 288, 306, 318, 336, 352, 361, 370, 397, 421, 448, 454, 481, 504, 523, 541, 569, 579, 596, 600, 670, 680]}}, "density_of_states": {"bin_width_cm-1": 40, "percent_of_modes": [0, 1, 4, 5, 7, 6, 7, 10, 8, 9, 6, 5, 8, 8, 5, 5, 6, 1]}, "mean_frequency_cm-1": 382, "mean_frequency_by_element_cm-1": {"Mn": 272, "In": 174, "Cr": 312, "O": 458}, "debye_temperature_of_the_mean_frequency_K": 732, "widest_gap_cm-1": 12, "branch_groups": [{"branches": 3, "range_cm-1": [0, 145], "kinetic_energy_percent": {"In": 65, "O": 14, "Cr": 14}}, {"branches": 27, "range_cm-1": [157, 687], "kinetic_energy_percent": {"O": 65, "Cr": 21, "Mn": 10}}], "zero_point_energy_meV_per_atom": 71.0, "vibrational_free_energy_meV_per_atom": {"50 K": 71, "100 K": 70, "200 K": 64, "298 K": 50, "600 K": -26, "1000 K": -182}, "vibrational_entropy_J_per_K_mol_atoms": {"50 K": 0.6, "100 K": 2.9, "200 K": 9.7, "298 K": 16.3, "600 K": 31.1, "1000 K": 43.2}, "isochoric_heat_capacity_J_per_K_mol_atoms": {"50 K": 1.6, "100 K": 5.9, "200 K": 14.1, "298 K": 18.6, "600 K": 23.0, "1000 K": 24.2}, "isochoric_specific_heat_at_298_K_J_per_g_K": 0.503, "mean_on_site_force_constant_N_per_m": {"Mn": 282, "In": 278, "Cr": 343, "O": 216}, "rms_displacement_along_one_axis_at_298_K_Å": {"Mn": 0.059, "In": 0.063, "Cr": 0.056, "O": 0.07}, "rms_displacement_along_one_axis_at_0_K_Å": {"Mn": 0.037, "In": 0.032, "Cr": 0.035, "O": 0.052}, "rms_displacement_by_axis_at_298_K_Å": {"Mn": {"a": 0.057, "b": 0.058, "c": 0.059}, "In": {"a": 0.061, "b": 0.06, "c": 0.064}, "Cr": {"a": 0.054, "b": 0.055, "c": 0.056}, "O": {"a": 0.068, "b": 0.067, "c": 0.07}}}, "ground_state": {"method": "r²SCAN+U", "program": "dft", "energy_above_hull_meV_per_atom": 69, "magnetic_order": "antiferromagnetic"}, "notes_on_the_results": {"notes": ["The zone's boundary is listed only where a wave doubles the cell. The softest mode there has 72% of its kinetic energy on In, 12% on Cr and 11% on O. In moves furthest.", "The forces are those of its calculated antiferromagnetic order at 0 K."]}, "run_times": {"this_property": ["r²SCAN+U single point, 280 runs (spin-polarised): from 11 s (20 atoms, 108 k-points) to 1.9 min (40 atoms, 54 k-points) on 16 vCPUs, summing to 4.0 h.", "PBEsol+U single point, 4 runs (20 atoms, spin-polarised): from 18 s (24 k-points, light settings) to 38 s (48 k-points) on 4 vCPUs (Intel Xeon), summing to 1.8 min.", "PBEsol+U single point, 2 runs (20 atoms, spin-polarised): 39 s (192 k-points) and 79 s (196 k-points) on 16 vCPUs (Intel Xeon).", "PBEsol+U search for the lowest filling of the orbitals, 2 runs (20 atoms, 18 k-points, spin-polarised, light settings): 18 to 26 s each on 4 vCPUs (Intel Xeon).", "PBEsol+U relaxation (20 atoms, 108 k-points, spin-polarised, 6 steps): 42 s on 16 vCPUs (Intel Xeon).", "PBEsol+U single point with band energies, 3 runs (20 atoms, 196 k-points, spin-polarised): from 65 s (bands at 30 k-points) to 1.7 min (bands at 348 k-points) on 16 vCPUs, summing to 4.2 min.", "PBEsol+U DFPT permittivity and Born charges with their ground state (20 atoms, 108 k-points, further k-points of its own for the field's response, spin-polarised): 3.6 min on 16 vCPUs (Intel Xeon).", "phonopy, phonon spectrum and thermal properties from given force constants (10 atoms): 4 s on 4 vCPUs (Intel Xeon).", "phonopy, phonon density of states from given force constants (10 atoms): 3 s on 4 vCPUs (Intel Xeon).", "phonopy, phonon dispersion from given force constants (10 atoms): 1 s on 4 vCPUs (Intel Xeon).", "Together these used 67 vCPU-hours."]}}